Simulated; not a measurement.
{"formula": "Rh6Ir2Cu", "space_group": "C2/m", "property": "optical response and colour of a metal", "method": {"name": "r²SCAN", "program": "dft", "known_error": "In our tests on 21 metals, its reflectance near 633 nm missed the measured one by 4 percentage points in the median, but by 19 to 28 in copper, TiN and AuAl₂, and in an earlier test by 38 in VN."}, "notes": ["The spectrum is that of independent particles, without local fields or spin–orbit coupling. The free electrons' damping isn't calculated, but taken as 0.1 eV. The transitions between bands are smeared by 0.1 eV, and their lifetimes, which would smooth peaks and dips, are left out.", "A reflectance is a flat surface's at normal incidence, and the colour is that of its mirror reflection in daylight. They and ε are means over polarisations. The film is free-standing and has that mean ε, and the sunlight is AM1.5G. The sphere is far smaller than the wavelength, and a value for a range is a mean over photon energy.", "The lowest plasmon is taken as the first energy at which ε₁ rises through zero with an ε₂ under 2, or under 5 if that zero is sharp. The strongest peak of energy loss can lie far higher. Over 8 eV ε₁ often grazes zero, so the plasmon can be many eV wide, and another zero could have counted. Its energy hasn't been tested against measurement."], "structure": {"cell": {"a": 8.473, "b": 3.788, "c": 8.05, "beta": 108.4}, "sites": [["Rh", "4i", 0.001, 0, 0.331], ["Rh", "4i", 0.3324, 0, 0.4437], ["Rh", "4i", 0.3341, 0, 0.1076], ["Ir", "4i", 0.3301, 0, 0.7769], ["Cu", "2a", 0, 0, 0]], "relaxed_in": "r²SCAN", "starting_structure": "a calculated one from the Alexandria database"}, "values": {"unscreened_plasma_energy_of_free_electrons_eV": 4.4, "least_unscreened_plasma_energy_over_polarisations_eV": 4.22, "polarisation_of_plasmon_and_onset": "none, as they are those of the mean ε", "lowest_plasmon_eV": 8.95, "interband_onset_eV": null, "reflectance_percent": {"450 nm": 76, "550 nm": 79, "633 nm": 80, "650 nm": 81}, "permittivity_at_633_nm": {"ε1": -34, "ε2": 34}, "interband_ε2": {"0.5 eV": 277, "0.75 eV": 192, "1 eV": 119, "1.25 eV": 76, "1.5 eV": 56, "2 eV": 33, "3 eV": 17, "5 eV": 4.5}, "plasmonic_quality_−ε1/ε2_at_633_nm": 0.99, "colour_CIELAB": {"L*": 91, "a*": 0, "b*": 2, "C*": 2}, "sunlight_absorbed_by_an_opaque_piece_percent": 19, "daylight_through_a_10_nm_film_percent": 10, "width_of_hyperbolic_range_eV": 0.0, "absorption_of_a_small_sphere_in_water_um2_per_um3": {"400 to 700 nm": 6.9, "700 to 1350 nm": 1.4}, "mean_interband_ε2_from_800_to_2500_nm": 132}, "ground_state": {"method": "r²SCAN", "program": "dft", "energy_above_hull_meV_per_atom": 32, "magnetic_order": "none"}, "notes_on_the_results": {"notes": ["The free electrons' plasma energy is 4.40 eV (4.7 nearly perpendicular to the ab plane, 4.3 along b and 4.2 at 10° from a). With the transitions between bands, the lowest plasmon lies at 8.95 eV, where the mean ε₁ rises through zero and ε₂, with the free electrons' part, is 1.9.", "The mean ε₂ of the transitions between bands is already over 1 at 0.3 eV, the lowest energy that is looked at, so no onset is given. A clear window, in which it stays under 1 just above the plasmon, is looked for only where the plasmon lies under 5 eV.", "At 633 nm, depending on the polarisation, the reflectance runs from 79 to 82%, a contrast of 3 points.", "The absorption of a small sphere of it in water has no strong, clear peak between 0.5 and 5 eV, but rises to 84 μm² per μm³ by 5 eV. The sphere's plasmon needs ε₁ near −3.5 and a small ε₂."]}, "run_times": {"this_property": ["r²SCAN single point with independent-particle optics (9 atoms, 576 k-points, 288-point k-mesh for the optics, 158 bands, k·p interpolation between the k-points): 2.0 min on 16 vCPUs (Intel Xeon)."]}}